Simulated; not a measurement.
{"formula": "Ca6Pd5", "space_group": "Immm", "property": "relaxed structure and formation energy", "method": {"name": "r²SCAN", "program": "dft", "known_error": "On alloys and other crystals with few anions or none in our tests, it missed measured formation enthalpies by 0.05 eV per atom and volumes by 1.5% on average. Its competing phases and elements may have used any of our builds. Put on one zero, their energies agreed within 0.13 meV per atom in nine of ten, but about one magnetic run in fifty ended in another state."}, "notes": ["A learned potential took the relaxation's first steps, and DFT finished it. No distortion of lower symmetry was looked for, except any that an order of spins or orbitals brings, so the crystal may be unstable against one.", "The hull is built from a list of measured and predicted phases of these elements, in the same method. Most of those were relaxed by a learned potential and then loosely by DFT, which in a few left the potential's cell as it was.", "In our tests the cohesive energies of 22 transition metals missed by 0.4 eV per atom on average, and a compound carries its elements' errors in proportion.", "The states at the Fermi level are averaged over about 0.1 eV.", "A label such as Ca1 counts that element's sites, in the structure's order.", "The formation energy is relative to fcc Ca and fcc Pd (ferromagnetic in r²SCAN, unlike the real metal; the moments lower that metal by about 10 meV per Pd atom).", "Our list of phases has no other structure of this formula, so none was compared."], "structure": {"cell": {"a": 4.956, "b": 7.033, "c": 14.875}, "sites": [["Ca", "4g", 0, 0.2486, 0], ["Ca", "8l", 0, 0.2505, 0.3322], ["Pd", "2b", 0, 0.5, 0.5], ["Pd", "4i", 0, 0, 0.1654], ["Pd", "4j", 0.5, 0, 0.3305]], "relaxed_in": "r²SCAN", "before_relaxation": {"source": "a calculated one from the Alexandria database", "space_group": "Immm", "cell": {"a": 4.982, "b": 7.125, "c": 14.916}, "sites": [["Ca", "4g", 0, 0.2487, 0], ["Ca", "8l", 0, 0.2504, 0.3323], ["Pd", "2b", 0, 0.5, 0.5], ["Pd", "4i", 0, 0, 0.1656], ["Pd", "4j", 0.5, 0, 0.3308]]}}, "values": {"formation_energy_eV_per_atom": -0.62, "energy_above_hull_meV_per_atom": 28, "cohesive_energy_eV_per_atom": 3.62, "band_gap_eV": 0.0, "states_at_fermi_level_per_eV_per_atom": 0.36, "unenhanced_sommerfeld_coefficient_mJ_per_K2_per_mol_of_atoms": 0.85, "density_g_per_cm3": 4.95, "volume_Å3_per_atom": 23.57, "magnetic_order": "none", "dimensions_of_bonding": 3, "is_polar": false, "nearest_neighbours_Å": {"Ca–Pd": 2.99}, "neighbours": {"Ca1": "6 Pd (2 at 3.02, 2 at 3.03 and 2 at 3.08 Å) and 6 Ca (1 at 3.50, 4 at 3.52 and 1 at 3.54 Å)", "Ca2": "7 Pd (1 at 2.99, 5 at 3.04 and 1 at 3.05 Å) and 6 Ca (2 at 3.48, 1 at 3.51 and 3 at 3.52 Å)", "Pd1": "8 Ca (4 at 3.03 and 4 at 3.05 Å) and 4 Pd at 3.49 Å", "Pd2": "8 Ca (2 at 3.02 and 6 at 3.04 Å) and 6 Pd (4 at 3.49 and 2 at 3.52 Å)", "Pd3": "8 Ca (2 at 2.99, 4 at 3.04 and 2 at 3.08 Å) and 4 Pd (2 at 3.49 and 2 at 3.52 Å)"}, "lowest_mixture_of_other_formulas": [{"formula": "CaPd", "space_group": "Cmcm", "share_of_atoms": 0.545, "formation_energy_eV_per_atom": -0.67, "structure_is_by_analogy": true}, {"formula": "Ca3Pd2", "space_group": "R-3", "share_of_atoms": 0.455, "formation_energy_eV_per_atom": -0.621, "structure_is_from": "the Materials Project"}], "energy_above_that_mixture_meV_per_atom": 28}, "notes_on_the_results": {"notes": ["The relaxed crystal is itself among the listed phases, one from Alexandria.", "No lower state came from starting with parallel or opposed spins."]}, "run_times": {"relaxation_and_ground_state": ["The learned potential PET-MAD, first guess at the structure, which DFT may not use (11 atoms): 21 s on 4 vCPUs (AMD EPYC).", "r²SCAN single point, 11 runs (11 atoms): from 8 s (135 k-points, light settings) to 54 s (135 k-points, spin-polarised, light settings) on 4 vCPUs, summing to 4.7 min.", "r²SCAN relaxation (11 atoms, 144 k-points, 4 steps): 9 s on 16 vCPUs (AMD EPYC).", "r²SCAN single point with band energies (11 atoms, 200 k-points, bands at 162 k-points): 30 s on 4 vCPUs (AMD EPYC).", "Together these used 24 vCPU-minutes."]}}